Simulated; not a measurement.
{"material": "P6₂22 NbGe₂(0001) on Fm-3m Co(111)", "family": "joints between two conductors", "design": {"substrate": "Co Fm-3m", "film": "NbGe2", "fit": 1}, "method": "One abrupt interface between two stoichiometric slabs in vacuum, at 0 K, with the film strained to the substrate. Indices are on the axes of each space group's standard setting. Each crystal was relaxed beforehand in r²SCAN+rVV10 in VASP. The learned potential PET-MAD ranked its faces and endings, and with D3 chose the arrangement, and but for magnetic metals and some other magnets set the film's thinning and inner displacements and each slab's far face, which DFT holds as they are. r²SCAN+rVV10 in our DFT code (PAW, 480 eV, dipole correction) relaxed up to 6 Å on each side of the interface, and the same atoms of each slab alone, for up to three pairs of endings. The values are those of the pair with the highest work of separation less the cost of its two cuts, which is the potential's less what the bare slabs gain in DFT.", "check_against_measurements": {"summary": "The works were compared with published values for 30 pairs. The 6 pairs of solid elements, whose values rest on estimated surface energies, were 0.27 J/m² off (root mean square), but the 24 of a metal on a carbide, nitride or boride, mostly measured as liquid drops and then raised by 28% (the median by which the solid metals' calculated surface energies exceed their liquids' measured surface tensions), were 1.3 J/m² too high on average, and their differences hardly beat predicting none (1.15 against 1.26 J/m²). The work functions of 41 faces, nearly all of elements, were 0.31 eV off, and 0.11 eV too low on average. Works between other compounds, and the distance, are unchecked. About a fifth of the library was added after this comparison: most of its magnets, ordered alloys and semimetals, every crystal of over 24 atoms, and those with Pr, Nd or a noble gas.", "properties": {"work of separation": {"bar": "missed, with an error in a change of 1.18 J/m², against a bar of 0.45 and 1.44 for predicting no change", "least_change_taken_as_resolved": "1.45 J/m²"}, "contact potential": {"bar": "missed, with an error in a change of 0.41 eV, against a bar of 0.30 and 0.82 for predicting no change", "least_change_taken_as_resolved": "0.45 eV"}}}, "warnings": ["Nothing tests how far the two crystals would react in time, or whether this interface could be grown. Other faces, endings or oxygen contents can give very different values."], "substrate": {"formula": "Co", "space_group": "Fm-3m", "lattice_lengths_A": [3.502, 3.502, 3.502], "face": "(111)", "cells_in_the_ending": 1, "outer_planes_before_relaxing": "Co, Co at 2.0 Å", "bare_work_function_eV": 5.19}, "film": {"formula": "NbGe2", "space_group": "P6_222", "lattice_lengths_A": [4.957, 4.957, 6.768], "face": "(0001)", "cells_in_the_ending": 1, "outer_planes_before_relaxing": "NbGe₂, NbGe₂ at 2.3 Å", "on_the_relaxed_bare_face": "each element's outermost atom lies at a depth of 0.0 Å for Ge and 0.2 Å for Nb", "note": "The lattice lengths are the unstrained crystal's, and the bare levels the strained film's.", "bare_work_function_eV": 4.32}, "fit": "1 cell of NbGe₂(0001) on 4 of Co(111), with [2-1-10] along [10-1], in 21.2 Å² and 42 atoms; the film is strained by −0.1% and −0.1% in the plane and +0.2% along its normal", "values": {"work_of_separation_J_per_m2": 4.05, "shortest_distance_across_A": 2.43, "contact_potential_eV": -0.87}, "standard_errors": {}, "definitions": {"work_of_separation_J_per_m2": "The energy to part the interface into two relaxed slabs, with the film still strained.", "shortest_distance_across_A": "The shortest distance between an atom of the substrate and one of the film.", "contact_potential_eV": "The film's work function less the substrate's, on the bare faces that join."}, "search": ["the learned potential PET-MAD, with D3's dispersion, relaxed 32 placings, and has a work of separation of 4.47 J/m² for this one", "NbGe₂ ends, before relaxing and in one cell of its face, in NbGe₂, NbGe₂ at 2.3 Å", "NbGe₂ is chiral, and the search may have laid it in either hand", "the potential has no spin, and was given Ni in place of Co", "in the search, ferromagnetic Co kept its bulk's structure throughout"], "other_endings": [], "bonding": "shortest distance across 2.43 Å (Nb–Co, the film's atom first); contacts within 1.17 times their covalent radii and 0.7 Å of both atoms' shortest: Nb–Co 4.7 per nm² at 2.43 Å, Ge–Co 28.2 per nm² at 2.44–2.56 Å", "structure": {"cell_A": [[4.953, 0.0, 0.0], [-2.476, 4.289, 0.0], [0.0, 0.0, 38.4]], "symbols": "Co Co Co Co Co Co Co Co Co Co Co Co Co Co Co Co Co Co Co Co Co Co Co Co Nb Ge Ge Nb Ge Ge Nb Ge Ge Nb Ge Ge Nb Ge Ge Nb Ge Ge", "substrate_atoms": 24, "positions_from_the_learned_potential_A": [[1.24, 0.71, 7.43], [0.0, 1.43, 9.45], [0.0, 0.0, 11.47], [1.24, 0.71, 13.49], [-0.0, 1.43, 15.52], [0.0, 0.0, 17.54], [-0.0, 2.86, 7.43], [-1.24, 3.57, 9.45], [-1.24, 2.14, 11.47], [-0.0, 2.86, 13.49], [-1.24, 3.57, 15.52], [-1.24, 2.14, 17.54], [3.71, 0.71, 7.43], [2.48, 1.43, 9.45], [2.48, -0.0, 11.47], [3.71, 0.71, 13.49], [2.48, 1.43, 15.52], [2.48, -0.0, 17.54], [2.48, 2.86, 7.43], [1.24, 3.57, 9.45], [1.24, 2.14, 11.47], [2.48, 2.86, 13.49], [1.24, 3.57, 15.52], [1.24, 2.14, 17.54], [0.99, 2.31, 30.74], [3.44, 0.92, 30.97], [-1.46, 3.71, 30.97], [3.46, 2.31, 28.58], [1.01, 3.78, 28.64], [0.97, 0.83, 28.64], [2.22, 0.16, 26.37], [-0.25, 1.56, 26.37], [2.22, 3.05, 26.37], [0.98, 2.31, 24.12], [3.48, 0.85, 24.11], [-1.5, 3.74, 24.12], [3.47, 2.31, 21.85], [1.05, 3.72, 21.85], [0.93, 0.87, 21.91], [2.18, 0.19, 19.73], [-0.18, 1.56, 19.52], [2.29, 2.98, 19.51]], "relaxed_positions_A": [[1.24, 0.71, 7.43], [0.0, 1.43, 9.45], [0.0, 0.0, 11.47], [1.22, 0.73, 13.48], [-0.04, 1.45, 15.58], [-0.08, 0.06, 17.64], [0.0, 2.86, 7.43], [-1.24, 3.57, 9.45], [-1.24, 2.14, 11.47], [-0.02, 2.87, 13.5], [-1.32, 3.59, 15.48], [-1.32, 2.2, 17.52], [3.71, 0.71, 7.43], [2.48, 1.43, 9.45], [2.48, 0.0, 11.47], [3.7, 0.73, 13.5], [2.43, 1.49, 15.48], [2.41, 0.05, 17.27], [2.48, 2.86, 7.43], [1.24, 3.57, 9.45], [1.24, 2.14, 11.47], [2.45, 2.87, 13.46], [1.23, 3.59, 15.51], [1.15, 2.19, 17.63], [1.06, 2.26, 30.81], [3.51, 0.87, 31.04], [-1.39, 3.66, 31.04], [3.53, 2.26, 28.65], [1.08, 3.73, 28.71], [1.04, 0.79, 28.71], [2.29, 0.12, 26.44], [-0.18, 1.52, 26.44], [2.29, 3.0, 26.44], [1.05, 2.26, 24.18], [3.55, 0.82, 24.19], [-1.44, 3.7, 24.19], [3.55, 2.25, 21.92], [1.11, 3.7, 21.93], [1.04, 0.8, 21.92], [2.32, 0.09, 19.7], [-0.15, 1.54, 19.63], [2.36, 2.92, 19.62]], "largest_force_eV_per_A": 0.035}, "run_times": ["structure search with the learned potential PET-MAD and D3 (42 atoms): 102 s on 16 vCPUs (AMD EPYC).", "r²SCAN+rVV10 relaxation of a slab in our DFT code, 3 runs (18 to 42 atoms): 40 to 536 s each on 16 vCPUs (AMD EPYC, Intel Xeon).", "r²SCAN+rVV10 single point of a slab in our DFT code, 3 runs (18 to 42 atoms): 16 to 543 s each on 16 vCPUs (AMD EPYC)."]}